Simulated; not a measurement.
{"formula": "Cu2GaAlTe4", "space_group": "I-4", "property": "relaxed structure and formation energy", "method": {"name": "r²SCAN+rVV10", "program": "dft", "known_error": "On compounds with a large volume per atom in our tests, it missed measured formation enthalpies by 0.06 eV per atom and volumes by 1.7% on average. Its competing phases and elements may have used one too. Put on one zero, their energies agreed within 0.13 meV per atom in nine of ten, but about one magnetic run in fifty ended in another state."}, "notes": ["A learned potential took the relaxation's first steps, and DFT finished it. No distortion of lower symmetry was looked for, except any that an order of spins or orbitals brings, so the crystal may be unstable against one.", "The values with spin–orbit coupling rest on a further run, with no atom moved. All the others leave it out.", "The hull is built from a list of measured and predicted phases of these elements, in the same method. Most of those were relaxed by a learned potential and then loosely by DFT, which in a few left the potential's cell as it was.", "In our tests the cohesive energies of 22 transition metals missed by 0.4 eV per atom on average, and a compound carries its elements' errors in proportion.", "A label such as Cu1 counts that element's sites, in the structure's order.", "The formation energy is relative to fcc Cu, α-Ga, fcc Al and trigonal Te.", "Our list of phases has no other structure of this formula, so none was compared.", "r²SCAN+rVV10 puts Cu's and Ag's filled d levels too high, so such a compound's gap is typically 0.6 to 1.1 eV too narrow, and can close.", "With spin–orbit coupling a gap in r²SCAN+rVV10 is usually too narrow, so it needn't be nearer the real one than the gap without."], "structure": {"cell": {"a": 6.009, "c": 11.95}, "sites": [["Cu", "2a", 0, 0, 0], ["Cu", "2c", 0, 0.5, 0.25], ["Ga", "2b", 0, 0, 0.5], ["Al", "2d", 0, 0.5, 0.75], ["Te", "8g", 0.2395, 0.2497, 0.1253]], "relaxed_in": "r²SCAN+rVV10", "before_relaxation": {"source": "a calculated one from the Open Quantum Materials Database", "space_group": "I-4", "cell": {"a": 6.087, "c": 12.097}, "sites": [["Cu", "2a", 0, 0, 0], ["Cu", "2c", 0, 0.5, 0.25], ["Ga", "2b", 0, 0, 0.5], ["Al", "2d", 0, 0.5, 0.75], ["Te", "8g", 0.2391, 0.2487, 0.1258]]}}, "values": {"formation_energy_eV_per_atom": -0.358, "energy_above_hull_meV_per_atom": 1, "cohesive_energy_eV_per_atom": 3.49, "band_gap_eV": 0.98, "gap_is_direct": false, "least_direct_gap_eV": 1.1, "density_g_per_cm3": 5.65, "volume_Å3_per_atom": 26.97, "magnetic_order": "none", "formation_energy_with_spin_orbit_eV_per_atom": -0.349, "band_gap_with_spin_orbit_eV": 0.82, "least_direct_gap_with_spin_orbit_eV": 0.94, "dimensions_of_bonding": 3, "is_polar": false, "nearest_neighbours_Å": {"Cu–Te": 2.56, "Al–Te": 2.63, "Ga–Te": 2.64}, "neighbours": {"Cu1": "4 Te at 2.56 Å [CuTe₄ tetrahedron]", "Cu2": "4 Te at 2.56 Å [CuTe₄ tetrahedron]", "Ga": "4 Te at 2.64 Å [GaTe₄ tetrahedron]", "Al": "4 Te at 2.63 Å [AlTe₄ tetrahedron]", "Te": "2 Cu at 2.56 Å, 1 Al at 2.63 Å and 1 Ga at 2.64 Å"}, "lowest_mixture_of_other_formulas": [{"formula": "CuAlTe2", "space_group": "I-42d", "share_of_atoms": 0.5, "formation_energy_eV_per_atom": -0.398, "structure_is_from": "the Materials Project"}, {"formula": "CuGaTe2", "space_group": "I-42d", "share_of_atoms": 0.5, "formation_energy_eV_per_atom": -0.32, "structure_is_from": "the Materials Project"}], "energy_above_that_mixture_meV_per_atom": 1}, "measured": ["Measured on AlGa(CuTe2)2 (alloy, I-42d): band gap 1.65 eV (film, optical absorption).", "Measured on AlGa(CuTe2)2 (alloy, I-42d): band gap 1.42 eV (nanostructure).", "Measured on AlGa(CuTe2)2 (alloy, I-42d): band gap 1.45 eV (nanostructure)."], "notes_on_the_results": {"notes": ["Through its 4 Te, each Cu shares corners with 4 Cu (Cu–Te–Cu 112°), 4 Ga and 4 Al. Through its 4 Te, Ga shares corners with 8 Cu and 4 Al. Through its 4 Te, Al shares corners with 8 Cu and 4 Ga.", "No moments survive from a start with parallel spins.", "The band gap is indirect, from Γ to the zone-boundary point k = (0.5, 0.5, 0). The least direct gap lies at Γ. Here k is in the reciprocal axes of the conventional cell."]}, "run_times": {"relaxation_and_ground_state": ["The learned potential PET-MAD, first guess at the structure, which DFT may not use (8 atoms): 7 s on 4 vCPUs (AMD EPYC).", "r²SCAN+rVV10 single point, 3 runs (8 atoms): from 10 s (4×4×4 k-mesh, spin-polarised) to 17 s (200 k-points) on 4 vCPUs, summing to 39 s.", "r²SCAN+rVV10 relaxation (8 atoms, 5×5×5 k-mesh, 5 steps): 28 s on 4 vCPUs (Intel Xeon Platinum 8488C).", "r²SCAN+rVV10 single point with band energies, 2 runs (8 atoms, 4×4×4 k-mesh): 13 s (bands at 23 k-points) and 38 s (bands at 62 k-points) on 4 vCPUs (Intel Xeon).", "r²SCAN+rVV10+SOC single point with band energies (8 atoms, 32 k-points, bands at 8 k-points): 16 s on 4 vCPUs (AMD EPYC 9R45).", "r²SCAN+rVV10+SOC single point with band energies (8 atoms, 32 k-points, with a search for the band edges over many further k-points): 10 s on 16 vCPUs (AMD EPYC).", "Together these used 12 vCPU-minutes."]}}